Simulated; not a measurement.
{"formula": "Co2PuBr8", "space_group": "C2/m", "property": "altermagnetism and spin splitting", "method": {"name": "r²SCAN+U+rVV10 (U = 2.3 eV on Co)", "program": "dft", "known_error": "Its classing of a given order agreed with a second analysis for all 137 antiferromagnets in our tests, so it is as sure as the calculated order and structure."}, "notes": ["The values leave out spin–orbit coupling.", "The remaining notes are on the crystal's structure and ground state.", "A partly filled 5f shell has several states in r²SCAN, and a calculation can end in one that is up to 0.1 eV per atom above the lowest, with another gap and another ranking of the magnetic orders.", "The moments on plutonium are the spins alone, without the orbital moment, which opposes the spin and is usually as large or larger. The real moments on plutonium, and their order, may be quite different, or they may vanish. With five 5f electrons plutonium's real moment is about 1 μB at most, and with six it is zero, so a larger spin here doesn't mean a larger real moment.", "r²SCAN puts the filled 5f levels of plutonium too high and the empty ones too low, so the real gap may be much wider than r²SCAN's, as it was by 1.5 to 2 eV in our tests of three dioxides.", "r²SCAN+U+rVV10 can choose the wrong magnetic order, or give one to a crystal that really has none."], "caution": "The crystal's structure or ground state is in some doubt; see the notes after the results.", "values": {"is_altermagnet": false, "largest_spin_moment_within_a_sphere_μB": 4.09}, "structure": {"cell": {"a": 13.652, "b": 7.788, "c": 6.445, "beta": 92.04}, "sites": [["Co", "4i", 0.1753, 0, 0.621], ["Pu", "2a", 0, 0, 0], ["Br", "4i", 0.1734, 0, 0.2411], ["Br", "4i", 0.339, 0, 0.7247], ["Br", "8j", 0.0826, 0.2465, 0.7505]], "relaxed_in": "r²SCAN+U+rVV10 (U = 2.3 eV on Co)", "starting_structure": "a calculated one from the Alexandria database"}, "ground_state": {"method": "r²SCAN+U+rVV10", "program": "dft", "energy_above_hull_meV_per_atom": 103, "magnetic_order": "antiferromagnetic"}, "notes_on_the_results": {"notes": ["In the calculated order, spins are opposed in all of the Co–Pu pairs at 3.48 Å and in all at 4.59 Å. The real crystal's pattern can be another.", "It isn't an altermagnet, since a translation takes one spin's atoms to the other's, which makes the two spins' bands the same at every k-point. None of the orders that were searched is one.", "The remaining notes are on the crystal's structure and ground state.", "The crystal's relaxation moved far from the starting structure."]}}